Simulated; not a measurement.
{"formula": "KO2", "space_group": "I4/mmm", "property": "relaxed structure and ground state", "method": {"name": "PBE+D3", "program": "dft", "in_general": "The crystal is relaxed with density functional theory in a plane-wave PAW code, using PBE+D3, with spin. That is PBE, a GGA functional, with the D3(BJ) correction for dispersion forces. DFT starts from a learned potential's guess (PET-MAD or PET-OMat) where that lies near the starting structure, and from the starting structure too where the guess goes far. A few collinear magnetic orders are tried wherever a moment survives, and the relaxation keeps the starting symmetry unless such an order lowers it. All this is at 0 K, for perfectly ordered crystals, without zero-point energy, spin–orbit coupling or a Hubbard U.", "caveats": ["The ground state's runs didn't search the filling of the open d or f shell, so a state of lower energy, perhaps with a gap, may have been missed."]}, "values": {"volume_Å3_per_atom": 16.94, "density_g_per_cm3": 2.32, "formation_energy_eV_per_atom": -0.948, "band_gap_eV": 0.0, "magnetic_order": "ferromagnetic", "net_spin_moment_μB_per_formula_unit": 1.0, "largest_atomic_spin_moment_μB": 0.32}, "structure": {"cell": {"a": 3.901, "c": 6.679}, "sites": [["K", "2a", 0, 0, 0], ["O", "4e", 0, 0, 0.3994]], "relaxed_in": "PBE+D3", "starting_structure": "a measured one from the Crystallography Open Database", "before_relaxation": {"space_group": "I4/mmm", "cell": {"a": 4.033, "c": 6.699}, "sites": [["K", "2a", 0, 0, 0], ["O", "4e", 0, 0, 0.4045]]}}, "measured": ["Measured at an unlisted temperature: a = 4.033 Å and c = 6.699 Å (Abrahams and Kalnajs, Acta Crystallographica 8, 503, 1955; COD 2310803). The relaxed volume is 6.7% smaller. In the measured cell, the relaxed fractional coordinates put every atom within 0.04 Å of its measured place."], "notes_on_the_results": {"notes": ["Relaxed KO₂: space group I4/mmm, 3 atoms in the primitive cell, 16.94 Å³ per atom, 2.32 g/cm³", "Neighbours: K has 10 O (2 at 2.67 and 8 at 2.84 Å). O has 1 O at 1.34 Å and 5 K (1 at 2.67 and 4 at 2.84 Å). The shortest K–K distance is 3.90 Å.", "Formation energy: −0.948 eV per atom, from bcc K (space group Im-3m) and O₂ molecules.", "Magnetism: ferromagnetic, with a net moment of 1.00 μB per formula unit (μ₀M = 0.229 T). The moments within atomic spheres, whose radii are about 0.4 of each atom's shortest bond and so grow with it, are O 0.32 μB.", "This is the lowest state found from six collinear starts. On the structure relaxed from parallel spins, rougher runs with fewer k-points give the states these energies in meV per O, by the share of O–O pairs that are opposed: parallel, 0; 1/4 at 3.41 Å and half at 3.90 Å, +13.4; half at 3.41 Å and half at 3.90 Å, +19.7; half at 3.41 Å and all at 3.90 Å, +36. With each relaxed and with the full k-points, the best other state of short period lies 14.8 meV per O higher. An order that turns over less often, as with two layers up and two down, or unevenly, as with one spin in four, lies closer to parallel spins, at +11.9 meV per O with the full k-points, but isn't counted as the best other state. The list leaves out further states, from +46 up.", "Band gap (PBE+D3): none, so it is a metal. The density of states at the Fermi level, averaged over about 0.1 eV, is 0.80 per eV per atom. Its spin polarisation is 100%, in favour of the minority spin. It is a half-metal: the majority spin has a gap of 4.86 eV, with the Fermi level 0.66 eV above the gap's lower edge. But its O₂ or O₃ groups have unpaired electrons, which PBE+D3 spreads into a band. The superoxides of K, Rb and Cs are really insulators (Kováčik et al., 2012, arXiv:1206.1423), and this crystal may well be one too."]}, "run_times": {"this_calculation": ["PBE+D3 single point, 8 runs: from 2 s (3 atoms, 432 k-points, light settings) to 9 s (6 atoms, 216 k-points, spin-polarised, light settings) on 4 vCPUs, summing to 38 s.", "PBE+D3 single point, 2 runs (spin-polarised): 12 s (12 atoms, 1,152 k-points) and 15 s (6 atoms, 2,304 k-points) on 16 vCPUs.", "PBE+D3 relaxation (3 atoms, 800 k-points, spin-polarised, 6 steps): 12 s on 4 vCPUs (Intel Xeon).", "PBE+D3 relaxation, 4 runs (spin-polarised): from 5 s (6 atoms, 400 k-points, 6 steps) to 17 s (12 atoms, 1,152 k-points, 4 steps) on 16 vCPUs (AMD EPYC), summing to 35 s.", "PBE+D3 single point with band energies, 3 runs (3 atoms, 4,608 k-points, spin-polarised): from 9 s (bands at 349 k-points) to 16 s (bands at 5 k-points) on 4 vCPUs, summing to 41 s.", "s-dftd3, D3 dispersion energies at several volumes (3 atoms): 2 s on 4 vCPUs (AMD EPYC).", "Together these used 23 vCPU-minutes."]}}